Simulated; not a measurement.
{"formula": "Ag8Zn", "space_group": "I4/mmm", "property": "plasma frequency and Fermi velocity", "method": {"name": "r²SCAN", "program": "The DFT code and BoltzTraP2 26.3.1", "known_error": "In our tests on 28 metals, its plasma frequencies missed the measured ones by 13% in the median and were mostly too high, most of all in the magnets Fe and FeSn, at 1.7 and 2.6 times the measured."}, "notes": ["BoltzTraP2 interpolated the bands from 6591 irreducible k-points. The sums over the Fermi surface are at 300 K, without spin–orbit coupling. The plasma frequency is Drude's, unscreened. All electrons are taken to have one mean free path λ, which isn't calculated. Correlations that make electrons heavier are left out."], "caution": "The crystal's structure or ground state is in some doubt; see the notes after the results.", "structure": {"cell": {"a": 9.637, "c": 3.294}, "sites": [["Ag", "8h", 0.3386, 0.3386, 0], ["Ag", "8i", 0.3338, 0, 0], ["Zn", "2a", 0, 0, 0]], "relaxed_in": "r²SCAN", "starting_structure": "a calculated one from the Alexandria database"}, "values": {"plasma_frequency_eV": 8.25, "rms_fermi_velocity_1e5_m_per_s": 12.6, "resistivity_times_mean_free_path_1e-16_ohm_m2": 9.51, "lowest_plasma_frequency_eV": 7.91, "highest_plasma_frequency_eV": 8.41, "resistivity_times_mean_free_path_along_best_axis_1e-16_ohm_m2": 9.4, "resistivity_times_mean_free_path_along_worst_axis_1e-16_ohm_m2": 9.74}, "ground_state": {"method": "r²SCAN", "program": "dft", "energy_above_hull_meV_per_atom": 34, "magnetic_order": "none"}, "notes_on_the_results": {"notes": ["The plasma frequency is 8.41 eV in the ab plane and 7.91 along c, with a root mean square of 8.25. On their own k-mesh, these sums have 0.28 states per eV and atom at the Fermi level.", "The resistivity times λ is 9.40 × 10⁻¹⁶ Ω m² in the ab plane and 9.74 along c, with a harmonic mean of 9.51.", "The remaining notes are on the crystal's structure and ground state.", "Another structure of this formula, one from Alexandria in space group I4/mmm too, with much the same sites, lies 25 meV per atom below the crystal."]}, "run_times": {"this_property": ["r²SCAN single point with band energies (9 atoms, 375 k-points, bands at 78 k-points): 28 s on 4 vCPUs (Intel Xeon).", "r²SCAN single point with band energies, 20 runs (9 atoms, 375 k-points): from 11 s (bands at 150 k-points) to 37 s (bands at 806 k-points) on 16 vCPUs, summing to 7.5 min.", "BoltzTraP2, band interpolation and Boltzmann transport, 5 runs (9 atoms): from 9 s (5 bands, 357 irreducible k-points) to 49 s (6 bands, 2,418 irreducible k-points) on 4 vCPUs (AMD EPYC), summing to 1.7 min.", "BoltzTraP2, band interpolation and Boltzmann transport (9 atoms, 6 bands, 6,591 irreducible k-points): 3.6 min on 32 vCPUs (AMD EPYC).", "Together these used 4.1 vCPU-hours."]}}